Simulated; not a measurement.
{"formula": "Mg3As2", "space_group": "Ia-3", "property": "band gap", "method": {"name": "HSE06, without phonons or spin–orbit coupling, but for the values that name the coupling", "program": "dft", "known_error": "In our tests on 150 semiconductors to which it gave 1 to 4 eV, HSE06 missed the measured gap by 0.3 eV on average, and was up to about 1 eV too narrow in ionic ones."}, "notes": ["In our tests on 16 gaps under 4 eV, HSE06 with the coupling was 0.2 eV narrower than measured on average, and it can be 1 eV narrower in an ionic crystal."], "values": {"band_gap_eV": 2.05, "gap_type": "direct", "valence_top_at": "Γ", "conduction_bottom_at": "Γ", "least_direct_gap_eV": 2.05, "band_gap_with_spin_orbit_eV": 1.96}, "measured": ["Measured: band gap 2.6 eV (cubic)."], "structure": {"cell": {"a": 12.362}, "sites": [["Mg", "48e", 0.105, 0.1357, 0.6295], ["As", "8a", 0, 0, 0], ["As", "24d", 0.2722, 0, 0.25]], "relaxed_in": "r²SCAN", "starting_structure": "a calculated one from the Materials Project"}, "ground_state": {"method": "r²SCAN", "program": "dft", "energy_above_hull_meV_per_atom": 0, "band_gap_eV": 1.86, "magnetic_order": "none"}, "notes_on_the_results": {"notes": ["The gap with spin–orbit coupling is HSE06's, less the 0.09 eV that the coupling takes from the gap in r²SCAN on this structure."]}, "run_times": {"this_property": ["HSE06 single point with band energies (40 atoms, 2×2×2 k-mesh, bands at 1 k-point): 47 s on 32 vCPUs (AMD EPYC).", "r²SCAN+SOC single point with band energies (40 atoms, 3×3×3 k-mesh, with a search for the band edges over many further k-points): 42 s on 16 vCPUs (AMD EPYC).", "Together these used 36 vCPU-minutes.", "Of these, the runs added for a study of the band edges with spin–orbit coupling (methods run: r²SCAN+SOC) used 11 vCPU-minutes.", "A calculation may also rest on runs that weren't added for it."]}}